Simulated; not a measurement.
{"formula": "Bi4SeS5", "space_group": "C2/m", "property": "quasiparticle band gap", "method": {"name": "G₀W₀ from r²SCAN, without phonons or spin–orbit coupling, but for the values that name the coupling", "program": "dft", "known_error": "In our tests on nine simple compounds of Tl, Pb or Bi, G₀W₀ from r²SCAN was 0.3 eV too wide on average with spin–orbit coupling."}, "notes": ["For the gap with spin–orbit coupling, each band edge is moved as the coupling moves it in r²SCAN.", "The DFT code gives the quasiparticle levels, and our own scripts extrapolate them in plane waves and k-points and interpolate them onto a denser mesh of k-points.", "Coordinates of k are in the reciprocal axes of the conventional cell.", "The remaining notes are on the crystal's structure and ground state.", "The ground state's two gaps alone don't show whether spin–orbit coupling has inverted the bands."], "structure": {"cell": {"a": 17.618, "b": 4.066, "c": 8.15, "beta": 105.84}, "sites": [["Bi", "4i", 0.1827, 0, 0.1146], ["Bi", "4i", 0.4844, 0, 0.7229], ["Se", "2a", 0, 0, 0], ["S", "2c", 0, 0, 0.5], ["S", "4i", 0.3377, 0, 0.1353], ["S", "4i", 0.3327, 0, 0.6524]], "relaxed_in": "r²SCAN+rVV10", "starting_structure": "a calculated one from the Alexandria database"}, "values": {"band_gap_eV": 1.01, "gap_type": "indirect", "valence_top_at": "near k = (0.04, 0.22, 0.48)", "conduction_bottom_at": "Γ", "least_direct_gap_eV": 1.08, "least_direct_gap_at": "Γ", "numerical_error_eV": 0.06, "quasiparticle_weight_at_valence_top": 0.73, "quasiparticle_weight_at_conduction_bottom": 0.77, "gap_between_the_same_states_in_r²SCAN_eV": 0.74, "gap_between_the_same_states_with_bare_exchange_eV": 5.2, "band_gap_with_spin_orbit_eV": 0.5, "gap_type_with_spin_orbit": "indirect, but nearly direct", "conduction_bottom_with_spin_orbit_at": "zone-boundary point k = (1, 0, 0)", "least_direct_gap_with_spin_orbit_eV": 0.53}, "ground_state": {"method": "r²SCAN+rVV10", "program": "dft", "energy_above_hull_meV_per_atom": 102, "band_gap_eV": 0.72, "band_gap_with_spin_orbit_eV": 0.24, "magnetic_order": "none"}, "notes_on_the_results": {"notes": ["G₀W₀ starts from r²SCAN without rVV10, whose gap on this structure is 0.74 eV.", "On 48 k-points, with the screening and the empty bands cut off at 100 eV, G₀W₀'s gap is an unconverged 0.90 eV. Extrapolating the mesh, from 15 and 48 points, changes that by +0.01 eV. Extrapolating the basis, by runs with harder PAW files and cutoffs of up to 260 eV on a coarser mesh, and by a remainder that is fitted to higher cutoffs in small cells, changes it by +0.10 eV. An edge lies between the mesh's points, where the correction is interpolated. The numerical error is about ±0.06 eV, mostly from the basis.", "With the coupling, r²SCAN's least direct gap is 0.30 eV. Its bands are taken not to be inverted, since the states on the gap's two sides don't exchange their weights on the elements."]}, "run_times": {"this_property": ["G₀W₀@r²SCAN quasiparticle energies with their ground state, 4 runs (10 atoms): from 16 s (4 k-points, 691 bands, 100 eV screening cutoff) to 56 s (4 k-points, 1,421 bands, 165 eV screening cutoff) on 4 vCPUs (Intel Xeon), summing to 2.1 min.", "G₀W₀@r²SCAN quasiparticle energies with their ground state, 2 runs (10 atoms): 38 s (48 k-points, 691 bands, 100 eV screening cutoff) and 61 s (4 k-points, 2,743 bands, 260 eV screening cutoff) on 16 vCPUs.", "r²SCAN+rVV10 single point with band energies, 2 runs (10 atoms, 96 k-points): 8 s (bands at 16 k-points) and 15 s (bands at 3 k-points) on 4 vCPUs.", "r²SCAN single point, 2 runs (10 atoms): 6 s (36 k-points) and 20 s (160 k-points) on 4 vCPUs (Intel Xeon).", "r²SCAN single point with band energies, 5 runs (10 atoms): from 8 s (60 k-points, bands at 9 k-points) to 59 s (96 k-points, bands at 157 k-points) on 4 vCPUs, summing to 1.9 min.", "r²SCAN+SOC single point with band energies (10 atoms, 60 k-points, with a search for the band edges over many further k-points): 4 s on one H100 GPU.", "r²SCAN+SOC single point with band energies (10 atoms, 60 k-points, bands at 9 k-points): 9 s on 16 vCPUs (AMD EPYC).", "Together these used 48 vCPU-minutes and 4 s of an H100."]}}